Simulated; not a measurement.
{"formula": "YCoRuGa2", "space_group": "I-4m2", "property": "optical response and colour of a metal", "method": {"name": "r²SCAN", "program": "dft", "known_error": "In our tests on 21 metals, its reflectance near 633 nm missed the measured one by 4 percentage points in the median, but by 19 to 28 in copper, TiN and AuAl₂, and in an earlier test by 38 in VN."}, "notes": ["The spectrum is that of independent particles, without local fields or spin–orbit coupling. The free electrons' damping isn't calculated, but taken as 0.1 eV. The transitions between bands are smeared by 0.1 eV, and their lifetimes, which would smooth peaks and dips, are left out.", "A reflectance is a flat surface's at normal incidence, and the colour is that of its mirror reflection in daylight. They and ε are means over polarisations. The film is free-standing and has that mean ε, and the sunlight is AM1.5G. The sphere is far smaller than the wavelength, and a value for a range is a mean over photon energy.", "These are the figures of the magnetic order that is given, and can change much with that order. The plasma energy and colour can be far off if the moments are false.", "The lowest plasmon is taken as the first energy at which ε₁ rises through zero with an ε₂ under 2, or under 5 if that zero is sharp. The strongest peak of energy loss can lie far higher. Over 8 eV ε₁ often grazes zero, so the plasmon can be many eV wide, and another zero could have counted. Its energy hasn't been tested against measurement.", "The remaining notes are on the crystal's structure and ground state.", "r²SCAN puts the magnetic metals Cr, Fe and Co too low in energy beside many of their compounds, so one that has been made can seem unstable, most of all where that element is among its competing phases."], "caution": "The crystal's structure or ground state is in some doubt; see the notes after the results.", "values": {"unscreened_plasma_energy_of_free_electrons_eV": 2.28, "least_unscreened_plasma_energy_over_polarisations_eV": 1.72, "polarisation_of_plasmon_and_onset": "across c", "lowest_plasmon_eV": 14.39, "interband_onset_eV": null, "reflectance_percent": {"450 nm": 44, "550 nm": 53, "633 nm": 54, "650 nm": 54}, "permittivity_at_633_nm": {"ε1": -1.4, "ε2": 19}, "interband_ε2": {"0.5 eV": 63, "0.75 eV": 56, "1 eV": 32, "1.25 eV": 22, "1.5 eV": 23, "2 eV": 19, "3 eV": 10, "5 eV": 6.1}, "plasmonic_quality_−ε1/ε2_at_633_nm": 0.07, "colour_CIELAB": {"L*": 77, "a*": -1, "b*": 9, "C*": 9}, "sunlight_absorbed_by_an_opaque_piece_percent": 45, "daylight_through_a_10_nm_film_percent": 28, "width_of_hyperbolic_range_eV": 0.0, "absorption_of_a_small_sphere_in_water_um2_per_um3": {"400 to 700 nm": 19, "700 to 1350 nm": 5.9}, "mean_interband_ε2_from_800_to_2500_nm": 37}, "structure": {"cell": {"a": 4.218, "c": 9.573}, "sites": [["Y", "2a", 0, 0, 0], ["Co", "2c", 0, 0.5, 0.25], ["Ru", "2d", 0, 0.5, 0.75], ["Ga", "4e", 0, 0, 0.3669]], "relaxed_in": "r²SCAN", "starting_structure": "a calculated one from the Alexandria database"}, "ground_state": {"method": "r²SCAN", "program": "dft", "energy_above_hull_meV_per_atom": 119, "magnetic_order": "ferrimagnetic"}, "notes_on_the_results": {"notes": ["The free electrons' plasma energy is 2.28 eV (2.5 across c and 1.7 along c). The plasmon is given for light polarised across c, where the crystal conducts best. That polarisation's ε₁ first rises through zero at 0.20 eV, but with an ε₂ of 176 that is too damped to count as a plasmon. The lowest zero that is sharp, or has little loss, is the plasmon at 14.39 eV.", "Up to 8 eV, the mean ε₂ of the transitions between bands has a local peak of 8.2 at 6.6 eV. For light polarised across c, the ε₂ of the transitions between bands is already over 1 at 0.3 eV, the lowest energy that is looked at, so no onset is given. A clear window, in which it stays under 1 just above the plasmon, is looked for only where the plasmon lies under 5 eV.", "At 633 nm, by axis, ε is −3.0 + 21i across c and 1.6 + 15i along c. Depending on the polarisation, it reflects 57% across c and 47% along c, a contrast of 10 points.", "The absorption of a small sphere of it in water has no strong, clear peak between 0.5 and 5 eV, but rises to 61 μm² per μm³ by 5 eV. The sphere's plasmon needs ε₁ near −3.5 and a small ε₂.", "From 1.75 eV to 3.39 eV, ε₁ is negative for one polarisation and positive for another, and that is the widest of several such stretches. But to count as hyperbolic it has to be larger in size than ε₂ in both, and no such range is 0.05 eV wide. Within that stretch it comes nearest at 3.20 eV, where ε is −1.1 + 9.6i across c and 4.2 + 9.6i along c.", "The remaining notes are on the crystal's structure and ground state.", "DFT often gives a metal weak moments that the real one lacks, so this one's may not be real."]}, "run_times": {"this_property": ["r²SCAN single point with independent-particle optics (5 atoms, 1,152 k-points, 288-point k-mesh for the optics, 78 bands, k·p interpolation between the k-points, spin-polarised): 89 s on 4 vCPUs (AMD EPYC)."]}}